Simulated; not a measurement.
{"formula": "InPS4", "space_group": "C222_1", "property": "effective masses", "method": {"name": "r²SCAN+rVV10 without spin–orbit coupling or phonons, as the bare bands' conductivity masses, averaged over each edge's carriers at 300 K", "program": "The DFT code and BoltzTraP2 26.3.1", "known_error": "In our tests against HSE06 with spin–orbit coupling, r²SCAN's mean masses were 8% off for the electrons of 12 semiconductors and 13% off for the holes of nine, which were mostly too light."}, "notes": ["A carrier's mass is the harmonic mean over directions.", "The distance to the next band is the least at one k-point, among the states within 0.1 eV of the edge.", "The remaining notes are on the crystal's structure and ground state.", "The gap in r²SCAN+rVV10 is typically 20 to 30% too narrow, by our tests."], "caution": "The crystal's structure or ground state is in some doubt; see the notes after the results.", "values": {"electron_mass_mₑ": 0.58, "electron_masses_by_direction_mₑ": {"along c": 0.38, "along a": 0.68, "along b": 0.89}, "electron_density_of_states_mass_mₑ": 0.73, "effective_density_of_conduction_states_at_300_K_per_cm3": 1.6e+19, "conduction_bottom_at": "Γ", "distance_to_the_next_conduction_band_eV": 0.01, "hole_mass_mₑ": 1.1, "hole_masses_by_direction_mₑ": {"along b": 0.93, "along c": 1.2, "along a": 1.3}, "hole_density_of_states_mass_mₑ": 1.0, "effective_density_of_valence_states_at_300_K_per_cm3": 2.6e+19, "valence_top_at": "Γ", "distance_to_the_next_valence_band_eV": 0.25}, "structure": {"cell": {"a": 8.248, "b": 8.403, "c": 8.214}, "sites": [["In", "4b", 0, 0.1883, 0.25], ["P", "4a", 0.339, 0, 0], ["S", "8c", 0.0215, 0.2983, 0.5264], ["S", "8c", 0.2138, 0.0294, 0.788]], "relaxed_in": "r²SCAN+rVV10", "starting_structure": "a calculated one from the Alexandria database"}, "ground_state": {"method": "r²SCAN+rVV10", "program": "dft", "energy_above_hull_meV_per_atom": 37, "magnetic_order": "none"}, "notes_on_the_results": {"notes": ["The remaining notes are on the crystal's structure and ground state.", "Another structure of this formula, a measured one (COD 2106498) in space group I-4, lies 36 meV per atom below the crystal."]}, "run_times": {"this_property": ["r²SCAN+rVV10 single point with band energies, 6 runs (12 atoms, 32 k-points): from 6 s (bands at 42 k-points) to 26 s (bands at 320 k-points) on 16 vCPUs, summing to 79 s.", "BoltzTraP2, band interpolation and Boltzmann transport (12 atoms, 5 bands, 606 irreducible k-points): 16 s on 4 vCPUs (AMD EPYC).", "Together these used 22 vCPU-minutes."]}}